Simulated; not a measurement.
{"material": "amorphous Er₀.₇Al₀.₃O₀.₉₁N₀.₃₉ on monolayer WSe₂", "family": "amorphous insulators on monolayer channels", "design": {"channel": "WSe2", "host": "Er", "guest": "Al", "share": 0.3, "nitrogen": 0.3}, "what": "one periodic stack of amorphous Er₀.₇Al₀.₃O₀.₉₁N₀.₃₉ and monolayer WSe₂, with two interfaces", "formula": "Al17Er40W12H8N23O55Se24", "method": "A stack is periodic, with one perfect trigonal prismatic sheet of 12 formula units between the two faces of a film of the insulator. The film was melted and quenched alone by the learned potential PET-MAD, with every mass set to 25 u, and four hydrogens on each face, which extra anions balance (two H₂O in an oxide). Restraints kept it within 21 Å, the anions apart, and each hydrogen on an anion near its face. That potential, with D3's dispersion, laid the sheet on the film and set the stack's height. Then r²SCAN+rVV10 relaxed its atoms for up to about eight steps at Γ, and r²SCAN at one other k-point lined up the sheet and the film's middle by the potentials at their atoms. The insulator's edges are medians over 6 cells of the glass alone, which PET-MAD quenched and r²SCAN relaxed. They are from PBE0 with 1/ε∞ of exact exchange, in one snapshot of PET-MAD's zero-point and 300 K vibrations. The sheet is cut from the 2H crystal, as r²SCAN+rVV10 relaxes that. Its edges are the free sheet's in HSE06, each moved as spin–orbit coupling moves r²SCAN's. The code is our DFT code, but for the crystal, the spin–orbit shifts and the glass's ε∞, which are VASP's.", "check_against_measurements": {"summary": "This method failed its check, against 20 barriers for holes by photoemission on MoS₂ and WS₂ of one or more layers. A change of insulator was 1.31 eV off (root mean square), where 0.5 was allowed and predicting no change gives 1.28. The values were 1.0 eV off, and the worst, one each of TiO₂ and ZnO, 2.5 eV. Three changes of channel on silica were 0.95 eV off, against 0.57. Six conduction edges by internal photoemission were from 0.4 eV too low to 1.4 eV too high. These figures are from before hydrogen was tethered to the anions in the melt. The channel's gap, which the barrier for electrons subtracts, is unchecked, as are the density, the permittivity and the bonds.", "properties": {}}, "known_limit": "Where our DFT code holds a lanthanide's 4f shell in the core, it uses pslibrary's PAW files with an added f projector. That projector was set by agreement with VASP, so a repeat in VASP isn't wholly independent.", "caveats": ["The barriers rest on the dipoles of the film's faces, which the potential and the assumed amount of hydrogen set, and the standard errors leave that out. The potential feels no long-range field, and nothing keeps a film unpolarised. So a stack's barriers are for the film's middle, between faces whose own can differ by 2 eV. An insulator that is grown on a sheet may meet it quite differently, and its screening of the sheet's gap isn't included.", "A stack has a gap if r²SCAN gives it over 0.3 eV at its one k-point. The others are averaged in, and the mean is unsound if they are the majority.", "The learned potential treated Er as Y. DFT has Er with its 4f shell in the core, so the edges leave out any 4f levels.", "By our own rule, a cell is partly crystallised if its cations' strongest Bragg peak is over half a perfect crystal's. Glassy ones have 0.15 to 0.4 of it, and some lie between.", "The hybrid's gaps of these glasses can miss those of real films by about 2 eV either way. Silica's is 9.9 eV against a measured 8.9 (Afanas'ev and Stesmans, 2000).", "The quick quench leaves defects in some films, such as molecules of water, or silicon with under four anions."], "this_stack": {"electron_barrier_ev": 2.245, "hole_barrier_ev": 0.039, "r2scan_gap_at_one_k_point_ev": 0.947}, "mean_of_all_stacks": {"electron_barrier_ev": 2.279, "hole_barrier_ev": 0.004, "percent_with_a_gap": 87.5}, "partly_crystallised": false, "strongest_bragg_peak_of_the_cations": 0.234, "closest_pair_across_without_hydrogen": {"atoms": "Se–O", "angstrom": 2.88}, "hydrogens_on_no_anion": 0, "oxygens_with_two_or_more_hydrogens": 0, "quench_ps": 14.1, "structure_from_learned_potential": {"lattice_angstrom": [[11.424, 0.0, 0.0], [-5.712, 9.894, 0.0], [0.0, 0.0, 26.875]], "sites_fractional": [["W", 0.1645, 0.6588, 0.0681], ["Se", 0.8308, 0.3216, 0.0037], ["Se", 0.8252, 0.3181, 0.1269], ["W", 0.3294, 0.9888, 0.0671], ["Se", 0.9983, 0.66, 0.0069], ["Se", 0.995, 0.6555, 0.1292], ["W", 0.1627, 0.1548, 0.0678], ["Se", 0.831, 0.823, 0.0048], ["Se", 0.8278, 0.8221, 0.129], ["W", 0.3323, 0.4894, 0.0675], ["Se", 0.9971, 0.1553, 0.005], ["Se", 0.9949, 0.1541, 0.1293], ["W", 0.4966, 0.8224, 0.0666], ["Se", 0.1629, 0.4891, 0.0078], ["Se", 0.1626, 0.4884, 0.1289], ["W", 0.4959, 0.3205, 0.0658], ["Se", 0.1629, 0.9895, 0.0055], ["Se", 0.1639, 0.9892, 0.1301], ["W", 0.6636, 0.6567, 0.0662], ["Se", 0.328, 0.3209, 0.0057], ["Se", 0.3323, 0.3228, 0.1289], ["W", 0.8292, 0.9886, 0.0666], ["Se", 0.4961, 0.6553, 0.0045], ["Se", 0.4976, 0.6566, 0.1289], ["W", 0.661, 0.1533, 0.0649], ["Se", 0.3293, 0.8223, 0.005], ["Se", 0.3318, 0.8238, 0.1295], ["W", 0.8311, 0.4882, 0.0657], ["Se", 0.4941, 0.1538, 0.0037], ["Se", 0.4977, 0.1559, 0.1281], ["W", 0.9966, 0.8249, 0.0679], ["Se", 0.6639, 0.4891, 0.0041], ["Se", 0.6647, 0.4873, 0.1258], ["W", 0.9939, 0.3192, 0.0672], ["Se", 0.6629, 0.9869, 0.0038], ["Se", 0.6625, 0.9897, 0.1282], ["O", 0.0664, 0.207, 0.3554], ["Er", 0.2383, 0.6409, 0.4455], ["O", 0.4472, 0.689, 0.6439], ["Al", 0.8904, 0.0891, 0.8288], ["O", 0.4602, 0.7075, 0.4291], ["N", 0.0582, 0.3567, 0.5399], ["O", 0.7159, 0.6475, 0.805], ["Al", 0.4796, 0.01, 0.6316], ["Er", 0.9136, 0.3983, 0.481], ["Er", 0.6557, 0.9371, 0.7402], ["O", 0.9463, 0.8355, 0.5147], ["Er", 0.5196, 0.7802, 0.5096], ["O", 0.0448, 0.5061, 0.4128], ["N", 0.6375, 0.205, 0.2707], ["Er", 0.4026, 0.5488, 0.7143], ["O", 0.7375, 0.7624, 0.5927], ["Er", 0.7102, 0.2017, 0.8176], ["O", 0.3669, 0.696, 0.8579], ["Er", 0.1535, 0.008, 0.4967], ["O", 0.8308, 0.511, 0.5227], ["Al", 0.7419, 0.4224, 0.5759], ["Er", 0.5003, 0.9115, 0.3968], ["Er", 0.3983, 0.4466, 0.2773], ["Er", 0.0294, 0.7587, 0.2795], ["O", 0.2229, 0.591, 0.7265], ["N", 0.8159, 0.1521, 0.8727], ["Al", 0.053, 0.3557, 0.3847], ["Er", 0.6812, 0.8511, 0.3137], ["O", 0.2202, 0.0079, 0.4156], ["O", 0.9999, 0.8374, 0.6253], ["Al", 0.7176, 0.6243, 0.285], ["Er", 0.3283, 0.7657, 0.7889], ["O", 0.1031, 0.6145, 0.508], ["Er", 0.44, 0.0812, 0.7436], ["O", 0.0106, 0.3937, 0.6772], ["N", 0.2392, 0.1824, 0.5537], ["Al", 0.2534, 0.2523, 0.6859], ["Al", 0.3115, 0.7149, 0.3184], ["N", 0.1707, 0.6224, 0.6116], ["O", 0.2109, 0.8935, 0.5505], ["Er", 0.8944, 0.532, 0.3691], ["O", 0.8979, 0.247, 0.4187], ["N", 0.4845, 0.9142, 0.574], ["O", 0.3947, 0.8659, 0.4749], ["Er", 0.0889, 0.4625, 0.2636], ["Al", 0.1873, 0.882, 0.3713], ["O", 0.7153, 0.2773, 0.6087], ["N", 0.8549, 0.8217, 0.2707], ["Al", 0.0815, 0.7664, 0.7584], ["O", 0.806, 0.4281, 0.8192], ["O", 0.0623, 0.1318, 0.823], ["O", 0.7179, 0.9715, 0.3825], ["O", 0.3173, 0.8841, 0.652], ["O", 0.846, 0.5508, 0.6176], ["N", 0.5656, 0.3974, 0.5656], ["N", 0.8557, 0.1638, 0.7629], ["Er", 0.72, 0.1039, 0.5586], ["N", 0.5957, 0.6265, 0.3297], ["O", 0.3574, 0.1781, 0.6896], ["Al", 0.8122, 0.7998, 0.7751], ["N", 0.3594, 0.4464, 0.8818], ["Er", 0.5385, 0.5772, 0.6091], ["Er", 0.2999, 0.2859, 0.8183], ["O", 0.3254, 0.5794, 0.5239], ["N", 0.2083, 0.2982, 0.7443], ["Er", 0.7878, 0.2347, 0.6814], ["O", 0.0241, 0.5666, 0.9032], ["Er", 0.8736, 0.0594, 0.4429], ["N", 0.5512, 0.1195, 0.3754], ["Al", 0.9756, 0.5222, 0.8396], ["O", 0.0923, 0.1434, 0.4589], ["O", 0.312, 0.3949, 0.6456], ["Er", 0.0088, 0.7004, 0.5637], ["N", 0.1688, 0.3106, 0.2464], ["O", 0.9815, 0.8405, 0.765], ["O", 0.5327, 0.9949, 0.7921], ["O", 0.8199, 0.0675, 0.2856], ["O", 0.4703, 0.2383, 0.8017], ["N", 0.5961, 0.5041, 0.2365], ["N", 0.0915, 0.1116, 0.6618], ["Al", 0.4172, 0.2229, 0.5532], ["N", 0.6019, 0.5276, 0.6808], ["Er", 0.4413, 0.1372, 0.3114], ["Er", 0.6415, 0.4983, 0.4861], ["O", 0.415, 0.109, 0.505], ["O", 0.9461, 0.4535, 0.2152], ["Er", 0.6342, 0.4411, 0.7749], ["N", 0.8065, 0.8665, 0.7093], ["Er", 0.2298, 0.3379, 0.5013], ["Al", 0.1053, 0.5774, 0.6764], ["Er", 0.0205, 0.1119, 0.2842], ["Er", 0.4465, 0.5373, 0.3918], ["N", 0.4384, 0.3632, 0.4451], ["Er", 0.5627, 0.2257, 0.4435], ["Er", 0.5245, 0.6395, 0.8355], ["O", 0.0184, 0.6557, 0.7054], ["O", 0.2999, 0.5523, 0.3201], ["O", 0.961, 0.3757, 0.3305], ["Er", 0.7623, 0.1767, 0.3368], ["Er", 0.8438, 0.6772, 0.6744], ["O", 0.2513, 0.8961, 0.7571], ["Al", 0.7877, 0.8169, 0.5294], ["O", 0.1789, 0.6848, 0.278], ["Er", 0.0682, 0.3718, 0.7574], ["O", 0.8609, 0.1334, 0.621], ["Er", 0.0186, 0.0575, 0.7438], ["O", 0.0891, 0.6669, 0.8062], ["N", 0.0649, 0.4214, 0.8382], ["O", 0.6424, 0.6779, 0.5014], ["O", 0.7122, 0.2199, 0.4973], ["N", 0.5873, 0.044, 0.6848], ["O", 0.4828, 0.8421, 0.3164], ["Er", 0.2424, 0.2101, 0.3951], ["Al", 0.3479, 0.7583, 0.6222], ["O", 0.7442, 0.4314, 0.4272], ["Er", 0.2188, 0.5308, 0.897], ["Al", 0.3777, 0.9467, 0.529], ["Er", 0.5558, 0.3197, 0.6553], ["Er", 0.2084, 0.0082, 0.6265], ["O", 0.2229, 0.9635, 0.3116], ["Er", 0.8782, 0.9514, 0.6349], ["O", 0.7906, 0.9174, 0.8101], ["Er", 0.0816, 0.2906, 0.6178], ["O", 0.2168, 0.4183, 0.4177], ["O", 0.4354, 0.1275, 0.6041], ["O", 0.2747, 0.7835, 0.3765], ["O", 0.4569, 0.4761, 0.7841], ["O", 0.4958, 0.7309, 0.7649], ["Al", 0.1649, 0.5413, 0.5523], ["Er", 0.7488, 0.4095, 0.2324], ["O", 0.377, 0.2893, 0.328], ["O", 0.0212, 0.7515, 0.362], ["O", 0.6614, 0.3059, 0.7215], ["N", 0.8355, 0.5597, 0.2934], ["N", 0.7547, 0.9559, 0.512], ["H", 0.8421, 0.8411, 0.2342], ["H", 0.1662, 0.2953, 0.2087], ["H", 0.6405, 0.1406, 0.2447], ["H", 0.5937, 0.5427, 0.2026], ["H", 0.3887, 0.414, 0.9124], ["H", 0.8033, 0.1293, 0.9094], ["H", 0.0062, 0.6269, 0.9224], ["H", 0.0018, 0.3317, 0.8564]]}, "structure_after_r2scan": {"lattice_angstrom": [[11.424, 0.0, 0.0], [-5.712, 9.894, 0.0], [0.0, 0.0, 26.875]], "sites_fractional": [["W", 0.1269, 0.5965, 0.0674], ["Se", 0.7945, 0.2625, 0.0042], ["Se", 0.7937, 0.2611, 0.1293], ["W", 0.294, 0.9285, 0.0668], ["Se", 0.9599, 0.5964, 0.0058], ["Se", 0.9605, 0.5967, 0.1297], ["W", 0.1277, 0.0964, 0.067], ["Se", 0.7936, 0.7623, 0.005], ["Se", 0.7936, 0.7624, 0.1297], ["W", 0.2947, 0.4291, 0.0667], ["Se", 0.9604, 0.0955, 0.0049], ["Se", 0.9611, 0.0962, 0.1294], ["W", 0.4608, 0.7621, 0.0671], ["Se", 0.1276, 0.4301, 0.0048], ["Se", 0.1274, 0.4295, 0.1289], ["W", 0.4603, 0.2608, 0.0663], ["Se", 0.1269, 0.929, 0.0049], ["Se", 0.128, 0.9296, 0.1293], ["W", 0.6278, 0.5955, 0.0673], ["Se", 0.2939, 0.2622, 0.0043], ["Se", 0.2954, 0.2628, 0.1288], ["W", 0.794, 0.929, 0.0672], ["Se", 0.4619, 0.5961, 0.0049], ["Se", 0.4601, 0.5951, 0.1294], ["W", 0.6276, 0.0957, 0.0664], ["Se", 0.294, 0.7613, 0.0045], ["Se", 0.2942, 0.7625, 0.1294], ["W", 0.7952, 0.4282, 0.0669], ["Se", 0.4603, 0.0945, 0.0042], ["Se", 0.461, 0.0951, 0.1288], ["W", 0.9601, 0.763, 0.0673], ["Se", 0.6282, 0.4291, 0.0047], ["Se", 0.6273, 0.4259, 0.1282], ["W", 0.96, 0.2623, 0.067], ["Se", 0.6276, 0.9283, 0.0046], ["Se", 0.6273, 0.9295, 0.1292], ["O", 0.1029, 0.2336, 0.3561], ["Er", 0.2577, 0.6491, 0.4483], ["O", 0.4481, 0.6954, 0.6387], ["Al", 0.8915, 0.1144, 0.8224], ["O", 0.4808, 0.718, 0.4335], ["N", 0.0658, 0.3648, 0.5404], ["O", 0.7145, 0.6703, 0.7966], ["Al", 0.471, 0.0136, 0.6317], ["Er", 0.9308, 0.4115, 0.4796], ["Er", 0.6563, 0.9564, 0.7376], ["O", 0.9343, 0.8188, 0.5142], ["Er", 0.5235, 0.7869, 0.5149], ["O", 0.0708, 0.5188, 0.4128], ["N", 0.6581, 0.2263, 0.2788], ["Er", 0.3967, 0.5644, 0.7086], ["O", 0.7474, 0.7584, 0.6018], ["Er", 0.7181, 0.2301, 0.81], ["O", 0.3651, 0.7152, 0.8492], ["Er", 0.1311, 0.0028, 0.4957], ["O", 0.8365, 0.5061, 0.5227], ["Al", 0.752, 0.438, 0.5781], ["Er", 0.5148, 0.9207, 0.402], ["Er", 0.4185, 0.4591, 0.2843], ["Er", 0.052, 0.7779, 0.2883], ["O", 0.2209, 0.6095, 0.7226], ["N", 0.8208, 0.1815, 0.8664], ["Al", 0.0788, 0.3699, 0.3852], ["Er", 0.7041, 0.8649, 0.326], ["O", 0.2274, 0.0178, 0.4218], ["O", 0.0083, 0.8597, 0.6185], ["Al", 0.7396, 0.6398, 0.2903], ["Er", 0.3256, 0.7829, 0.7807], ["O", 0.1099, 0.6215, 0.5064], ["Er", 0.4432, 0.1049, 0.7427], ["O", 0.0021, 0.4147, 0.6772], ["N", 0.2492, 0.1789, 0.5481], ["Al", 0.2569, 0.2712, 0.6794], ["Al", 0.3302, 0.724, 0.3234], ["N", 0.1681, 0.6291, 0.6098], ["O", 0.2147, 0.9049, 0.5441], ["Er", 0.9208, 0.5419, 0.3706], ["O", 0.9188, 0.2655, 0.4157], ["N", 0.481, 0.9179, 0.5745], ["O", 0.4034, 0.8693, 0.4758], ["Er", 0.1021, 0.4739, 0.2657], ["Al", 0.2088, 0.8949, 0.3778], ["O", 0.7197, 0.2904, 0.6088], ["N", 0.8792, 0.8391, 0.2789], ["Al", 0.0851, 0.7969, 0.7544], ["O", 0.8095, 0.4536, 0.8131], ["O", 0.0654, 0.1644, 0.8149], ["O", 0.7329, 0.9863, 0.3937], ["O", 0.3087, 0.8868, 0.6492], ["O", 0.8616, 0.5704, 0.6162], ["N", 0.5742, 0.4064, 0.5652], ["N", 0.8569, 0.1871, 0.7581], ["Er", 0.7107, 0.1076, 0.564], ["N", 0.6151, 0.6381, 0.335], ["O", 0.3569, 0.1935, 0.686], ["Al", 0.8193, 0.8271, 0.7708], ["N", 0.3604, 0.4724, 0.8753], ["Er", 0.5376, 0.5783, 0.6069], ["Er", 0.3004, 0.3135, 0.8106], ["O", 0.3306, 0.5897, 0.5237], ["N", 0.2121, 0.3274, 0.7359], ["Er", 0.7848, 0.2467, 0.6817], ["O", 0.0353, 0.6018, 0.8977], ["Er", 0.8648, 0.0899, 0.4591], ["N", 0.5636, 0.1273, 0.3805], ["Al", 0.9796, 0.5481, 0.8338], ["O", 0.0862, 0.1516, 0.4614], ["O", 0.3147, 0.4118, 0.6381], ["Er", 0.0193, 0.7096, 0.5624], ["N", 0.1893, 0.3293, 0.2506], ["O", 0.9933, 0.8785, 0.7654], ["O", 0.5425, 0.025, 0.7883], ["O", 0.8383, 0.0784, 0.2964], ["O", 0.463, 0.2646, 0.7958], ["N", 0.618, 0.5176, 0.2411], ["N", 0.093, 0.1321, 0.656], ["Al", 0.4299, 0.2296, 0.55], ["N", 0.6024, 0.5319, 0.6793], ["Er", 0.4607, 0.1527, 0.3178], ["Er", 0.6539, 0.5103, 0.4889], ["O", 0.4642, 0.128, 0.5076], ["O", 0.9525, 0.4402, 0.2152], ["Er", 0.6303, 0.4636, 0.767], ["N", 0.8164, 0.8952, 0.7056], ["Er", 0.2283, 0.3378, 0.5052], ["Al", 0.0988, 0.5992, 0.6745], ["Er", 0.04, 0.1313, 0.2899], ["Er", 0.4621, 0.5474, 0.3962], ["N", 0.4649, 0.3749, 0.4463], ["Er", 0.5926, 0.2425, 0.4455], ["Er", 0.5246, 0.6626, 0.8262], ["O", 0.0183, 0.6859, 0.7017], ["O", 0.3195, 0.5616, 0.327], ["O", 0.9803, 0.3885, 0.3307], ["Er", 0.7815, 0.1898, 0.3448], ["Er", 0.8395, 0.6992, 0.6665], ["O", 0.2578, 0.9207, 0.7536], ["Al", 0.7861, 0.8104, 0.5376], ["O", 0.1957, 0.693, 0.2825], ["Er", 0.0684, 0.3911, 0.7535], ["O", 0.861, 0.1527, 0.6227], ["Er", 0.0205, 0.0814, 0.7376], ["O", 0.0937, 0.6937, 0.8008], ["N", 0.0708, 0.4487, 0.8328], ["O", 0.6307, 0.6704, 0.5157], ["O", 0.7514, 0.2007, 0.4913], ["N", 0.5853, 0.0566, 0.6827], ["O", 0.5051, 0.848, 0.3234], ["Er", 0.2617, 0.2245, 0.4012], ["Al", 0.3468, 0.7652, 0.6198], ["O", 0.7734, 0.4384, 0.4284], ["Er", 0.224, 0.5567, 0.8897], ["Al", 0.3833, 0.9557, 0.527], ["Er", 0.5564, 0.3249, 0.6535], ["Er", 0.2104, 0.0283, 0.6207], ["O", 0.2479, 0.976, 0.3182], ["Er", 0.8833, 0.9733, 0.6303], ["O", 0.7902, 0.9402, 0.8061], ["Er", 0.0738, 0.3153, 0.6209], ["O", 0.2381, 0.4259, 0.4229], ["O", 0.438, 0.1366, 0.604], ["O", 0.2944, 0.7942, 0.3807], ["O", 0.4559, 0.4998, 0.7775], ["O", 0.4939, 0.7515, 0.7575], ["Al", 0.1707, 0.5498, 0.5514], ["Er", 0.7695, 0.4236, 0.2395], ["O", 0.394, 0.3009, 0.3332], ["O", 0.0429, 0.7619, 0.3676], ["O", 0.657, 0.3138, 0.7215], ["N", 0.8625, 0.5774, 0.296], ["N", 0.7598, 0.9561, 0.5282], ["H", 0.8639, 0.8642, 0.2437], ["H", 0.1844, 0.3112, 0.213], ["H", 0.6726, 0.1669, 0.2536], ["H", 0.6142, 0.5563, 0.2073], ["H", 0.3895, 0.431, 0.9031], ["H", 0.8121, 0.1601, 0.9032], ["H", 0.0388, 0.6836, 0.9086], ["H", 0.0088, 0.3573, 0.8504]]}, "definitions": "The barrier for holes is the channel's valence edge less the insulator's, and that for electrons is the insulator's conduction edge less the channel's. By our own rule, the glass's valence edge passes over one filled level for every 20 anions, which in oxides usually puts it 0.2 to 0.7 eV under the highest, and with nitrogen can put it further. Its conduction edge passes over up to as many empty levels that are spread over fewer than ten atoms.", "run_times": ["r²SCAN and HSE06 on the channel in our DFT code, 2 runs (3 to 12 atoms): 24 to 45 s each on 16 vCPUs (AMD EPYC, Intel Xeon).", "melt, quench and vibrations of the glass with PET-MAD, 6 runs (106 atoms): 1,478 to 2,058 s each on 4 vCPUs (AMD EPYC).", "r²SCAN relaxation of the glass in our DFT code, 6 runs (106 atoms): 102 to 420 s each on 16 vCPUs (AMD EPYC).", "levels of the glass in our DFT code, once with HSE06 and twice with dielectric-dependent PBE0, 6 runs (106 atoms): 199 to 638 s each on 16 vCPUs (AMD EPYC, Intel Xeon).", "melt and quench of the film with PET-MAD, 16 runs (143 atoms): 1,095 to 1,635 s each on 4 vCPUs (AMD EPYC, Intel Xeon).", "relaxation of the sheet on the film with PET-MAD and D3, 16 runs (179 atoms): 256 to 771 s each on 4 vCPUs (AMD EPYC, Intel Xeon).", "r²SCAN+rVV10 relaxation of the stack in our DFT code, 16 runs (179 atoms): 114 to 290 s each on 16 vCPUs (AMD EPYC, Intel Xeon)."]}